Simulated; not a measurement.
{"formula": "Y6Te2S", "space_group": "C2/m", "property": "Bader charges", "method": {"name": "r²SCAN+rVV10, with Bader's analysis of the density", "program": "our DFT code", "known_error": "In our tests on over 100 crystals, our DFT code's and VASP's mean charges of an element differed by 0.01 e in the median, and by about 0.3 e at most, in perchlorates, where our DFT code's match a calculation with all the electrons."}, "notes": ["Sites are numbered by element in the order of the structure's list, and are given only where an element's atoms differ by 0.05 e or more.", "A Bader charge is not an oxidation state: in a salt it's usually smaller, and in an alloy it also counts how the atoms share the space.", "Our own script averages the atoms' charges, and gives any maximum of the density on a bond between two like atoms of a non-metal or metalloid to those atoms.", "Electrons between the atoms, as in an electride, count as an atom's unless the density has a maximum there.", "The values leave out spin–orbit coupling."], "values": {"mean_charges_e": {"Y": 0.92, "Te": -1.81, "S": -1.89}, "charges_of_unlike_sites_e": {"Y1": 1.08, "Y2": 1.36, "Y3": 0.33}, "mean_basin_volumes_Å3": {"Y": 23.4, "Te": 38.7, "S": 26.6}}, "structure": {"cell": {"a": 12.367, "b": 4.044, "c": 9.78, "beta": 91.17}, "sites": [["Y", "4i", 0.0588, 0, 0.2669], ["Y", "4i", 0.3633, 0, 0.0496], ["Y", "4i", 0.3625, 0, 0.4552], ["Te", "4i", 0.246, 0, 0.7532], ["S", "2a", 0, 0, 0]], "relaxed_in": "r²SCAN+rVV10", "starting_structure": "a calculated one from the Alexandria database"}, "ground_state": {"method": "r²SCAN+rVV10", "program": "our DFT code", "energy_above_hull_meV_per_atom": 15, "magnetic_order": "none"}, "run_times": {"this_property": ["Our DFT code, r²SCAN+rVV10 single point with Bader charges (9 atoms, 384 k-points): 16 s on 16 vCPUs (AMD EPYC)."]}}